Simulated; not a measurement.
{"formula": "HfTaCo", "space_group": "Ima2", "property": "Bader charges", "method": {"name": "r²SCAN, with Bader's analysis of the density", "program": "our DFT code", "known_error": "In our tests on over 100 crystals, our DFT code's and VASP's mean charges of an element differed by 0.01 e in the median, and by about 0.3 e at most, in perchlorates, where our DFT code's match a calculation with all the electrons."}, "notes": ["A Bader charge is not an oxidation state: in a salt it's usually smaller, and in an alloy it also counts how the atoms share the space.", "Our own script averages the atoms' charges, and gives any maximum of the density on a bond between two like atoms of a non-metal or metalloid to those atoms.", "Electrons between the atoms, as in an electride, count as an atom's unless the density has a maximum there.", "The values leave out spin–orbit coupling.", "The remaining notes are on the crystal's structure and ground state.", "r²SCAN puts the magnetic metals Cr, Fe and Co too low in energy beside many of their compounds, so one that has been made can seem unstable, most of all where that element is among its competing phases."], "values": {"mean_charges_e": {"Hf": 1.18, "Ta": 0.28, "Co": -1.47}, "mean_basin_volumes_Å3": {"Hf": 14.8, "Ta": 18.4, "Co": 15.8}}, "structure": {"cell": {"a": 5.192, "b": 6.23, "c": 6.058}, "sites": [["Hf", "4b", 0.25, 0.1599, 0], ["Ta", "4b", 0.25, 0.6724, 0.1702], ["Co", "4a", 0, 0, 0.3458]], "relaxed_in": "r²SCAN", "starting_structure": "a calculated one from the Open Quantum Materials Database"}, "ground_state": {"method": "r²SCAN", "program": "our DFT code", "energy_above_hull_meV_per_atom": 134, "magnetic_order": "none"}, "notes_on_the_results": {"notes": ["The remaining notes are on the crystal's structure and ground state.", "Another structure of this formula, one from OQMD in space group Fmmm, lies 29 meV per atom below the crystal."]}, "run_times": {"this_property": ["Our DFT code, r²SCAN single point with Bader charges (6 atoms, 10×10×10 k-mesh): 35 s on 4 vCPUs (AMD EPYC)."]}}